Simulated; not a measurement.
{"material": "amorphous Ni₅₄Ta₄₀P₆", "family": "amorphous metals", "design": {"base": "Ni", "second": "Ta", "second_percent": 40, "third": "P", "third_percent": 6, "fourth": null, "fourth_percent": 0}, "nominal_atomic_percent": {"Ni": 54.0, "P": 6.0, "Ta": 40.0}, "method": "One cell of this glass, which learned potentials quenched from the melt and DFT then relaxed. One cell's values scatter about the glass's. So fast a quench leaves more disorder than a real glass has, and the composition may really crystallise or unmix. VASP then calculated the cells in r²SCAN at one k-point, without spin. A cell counts as relaxed if no force is over 0.15 eV/Å. For the moduli, our DFT code relaxed the atoms of this cell further, to a tolerance of 0.01 eV/Å, in r²SCAN at one k-point, at VASP's volume and with spin treated as in VASP. No atom moved by more than 0.04 Å. Our DFT code then relaxed the atoms again under each of six strains, at ±1%. A cell gives no moduli if an atom then moves by over 0.15 Å. One k-point is coarse for a metal, so a finer mesh could move the moduli either way. The moduli are Voigt's averages, an upper bound. Neighbours are counted within the mean of their solid-angle shells (but within 0.4 Å of the sum of their covalent radii for a pair of B or P with B, Si, P or Ge), and their means are over the atoms. The mean bond length averages each kind of bond's median. The formation energy is from the elements' crystals and molecules, whose runs had their own cutoff and k-meshes, with no correction.", "check_against_measurements": {"summary": "Against measurements on amorphous metals, this method's mean error, and its root-mean-square error in a change, were: density 3% high and 9% (31 cases); Young's modulus 9% low and 17% (58 cases, and 2 with no value). Over amorphous materials of all sorts, they were 1% high and 2% for 50 bond lengths, and 1% high and 13% for 53 coordination numbers. No formation energy or thermal conductivity was compared. Magnetisations were compared almost only for alloys rich in Fe, Co and Ni. The spins start parallel, so a dilute alloy can keep a moment here and really be no ferromagnet, as Co₄₅Y₅₅ did, with 0.12 T. Moduli for which DFT relaxed the atoms under strain, as here, weren't compared with measurements. In those that were, a learned potential proposed how the atoms shift, which relaxes them less fully, and so gives stiffer values. So this record's method is probably further below measured moduli, on average, than that comparison shows.", "properties": {"density": {"bar": "missed, with an error in a change of 9%, against a bar of 5.5% and 80% for predicting no change", "least_change_taken_as_resolved": "10%"}, "Young's modulus": {"bar": "unchecked", "least_change_taken_as_resolved": "22%"}}}, "atoms_in_the_cell": {"Ni": 54, "P": 6, "Ta": 40}, "density_g_per_cm3": 12.962, "youngs_modulus_gpa": 145.505, "mean_coordination": 11.88, "mean_bond_length_angstrom": 2.662, "formation_energy_ev_per_atom": -0.226, "bulk_modulus_gpa": 218.568, "shear_modulus_gpa": 52.376, "failures": [], "structure_from_the_learned_potential": {"cubic_cell_side_angstrom": 11.086, "positions_angstrom": {"Ni": [[5.675, 9.428, 7.997], [0.256, 4.415, 4.303], [1.86, 8.138, 7.514], [10.237, 0.305, 4.011], [9.645, 10.586, 9.37], [0.421, 5.606, 8.536], [1.822, 4.746, 2.401], [6.626, 0.032, 1.693], [4.775, 9.546, 5.549], [4.23, 6.874, 9.725], [9.417, 1.711, 10.321], [9.927, 3.113, 1.112], [6.008, 4.273, 0.578], [4.377, 0.448, 2.696], [8.014, 1.11, 3.488], [7.627, 2.272, 0.926], [6.216, 10.958, 4.235], [8.222, 8.577, 9.71], [9.066, 5.373, 8.327], [8.327, 1.331, 8.174], [3.421, 9.203, 9.341], [5.921, 2.142, 8.795], [0.963, 5.363, 0.061], [7.266, 6.183, 10.468], [1.866, 9.778, 0.158], [10.454, 3.972, 10.023], [2.266, 2.822, 4.846], [2.614, 5.083, 9.367], [4.793, 3.594, 4.895], [1.758, 1.463, 6.92], [3.416, 6.921, 2.728], [3.445, 8.024, 0.559], [0.14, 1.178, 8.835], [2.723, 9.497, 2.491], [1.065, 6.546, 3.787], [4.975, 7.067, 4.691], [5.824, 8.517, 10.17], [5.168, 5.309, 6.617], [6.936, 7.159, 3.178], [1.053, 4.054, 6.526], [8.131, 9.792, 7.647], [0.32, 0.547, 11.05], [11.082, 2.19, 5.323], [8.306, 10.729, 5.463], [1.406, 3.149, 8.737], [10.563, 5.283, 2.046], [0.593, 10.75, 2.109], [5.138, 5.147, 2.898], [0.935, 9.889, 8.964], [2.622, 5.808, 7.147], [8.767, 1.988, 5.836], [9.407, 4.483, 5.886], [9.593, 8.677, 5.787], [2.497, 0.808, 1.241]], "P": [[8.769, 6.567, 6.475], [0.719, 9.303, 6.108], [3.507, 3.096, 9.723], [6.705, 2.266, 5.092], [9.642, 7.542, 1.86], [4.883, 0.125, 9.09]], "Ta": [[3.07, 5.304, 4.741], [6.142, 2.776, 2.758], [4.234, 1.172, 5.115], [9.432, 6.449, 4.063], [7.881, 3.625, 9.957], [0.346, 6.482, 6.156], [3.538, 3.323, 7.179], [7.252, 0.074, 10.126], [6.326, 0.439, 6.867], [2.646, 8.32, 4.792], [1.626, 7.462, 9.861], [4.486, 10.251, 0.428], [10.172, 8.161, 8.285], [1.207, 7.402, 1.534], [3.522, 5.008, 0.612], [10.156, 3.071, 7.753], [5.224, 9.051, 3.051], [7.135, 3.662, 7.192], [2.514, 0.792, 9.614], [9.264, 0.463, 1.454], [1.758, 0.084, 4.455], [9.05, 3.369, 3.617], [4.307, 7.546, 7.215], [7.522, 8.738, 0.894], [0.482, 2.219, 2.806], [6.904, 5.151, 4.703], [10.343, 0.077, 6.834], [5.27, 4.762, 9.189], [8.329, 9.452, 3.376], [3.355, 2.76, 2.649], [9.821, 6.39, 10.608], [7.016, 8.364, 5.691], [10.476, 9.185, 0.124], [7.948, 5.219, 1.762], [1.469, 2.958, 0.24], [3.071, 10.439, 7.135], [5.493, 6.835, 1.031], [11.082, 8.911, 3.654], [4.967, 1.95, 0.255], [6.956, 6.997, 8.173]]}}, "structure_relaxed_by_dft": {"cubic_cell_side_angstrom": 11.071, "positions_angstrom": {"Ni": [[5.674, 9.447, 7.998], [0.298, 4.355, 4.276], [1.966, 8.008, 7.555], [10.19, 0.384, 4.003], [9.65, 10.509, 9.276], [0.522, 5.644, 8.502], [1.805, 4.752, 2.366], [6.58, 0.056, 1.735], [4.783, 9.495, 5.566], [4.131, 6.877, 9.702], [9.235, 1.73, 10.13], [9.854, 3.046, 0.985], [5.956, 4.297, 0.584], [4.344, 0.417, 2.699], [7.946, 1.083, 3.626], [7.378, 2.257, 0.526], [6.182, 10.902, 4.265], [8.21, 8.538, 9.72], [9.243, 5.389, 8.165], [8.47, 1.111, 7.998], [3.418, 9.204, 9.362], [6.469, 2.141, 9.156], [0.949, 5.443, 0.09], [7.172, 6.349, 10.57], [1.724, 9.845, 0.111], [10.524, 4.005, 9.967], [2.298, 2.769, 4.834], [2.583, 5.058, 9.383], [4.771, 3.579, 4.83], [1.732, 1.403, 6.933], [3.351, 6.924, 2.737], [3.321, 8.037, 0.567], [0.11, 1.157, 8.848], [2.663, 9.476, 2.49], [1.045, 6.521, 3.771], [4.994, 7.019, 4.667], [5.819, 8.426, 10.099], [5.172, 5.222, 6.601], [6.952, 7.152, 3.172], [1.089, 4.045, 6.509], [8.082, 9.649, 7.629], [0.193, 0.839, 0.098], [0.058, 2.173, 5.332], [8.258, 10.719, 5.546], [1.406, 3.121, 8.694], [10.538, 5.123, 2.017], [0.438, 10.646, 2.084], [5.119, 5.148, 2.906], [0.971, 9.909, 8.764], [2.704, 5.761, 7.156], [8.798, 1.981, 5.752], [9.374, 4.432, 5.806], [9.56, 8.647, 5.766], [2.418, 0.768, 1.33]], "P": [[8.769, 6.548, 6.393], [0.82, 9.222, 6.234], [3.502, 3.111, 9.654], [6.679, 2.346, 5.126], [9.543, 7.62, 1.883], [4.902, 0.2, 9.175]], "Ta": [[3.004, 5.275, 4.732], [6.222, 2.743, 2.697], [4.275, 1.164, 5.094], [9.458, 6.377, 4.011], [8.045, 4.039, 9.975], [0.352, 6.465, 6.128], [3.503, 3.262, 7.138], [7.239, 10.982, 10.115], [6.285, 0.548, 6.977], [2.67, 8.29, 4.835], [1.512, 7.55, 9.898], [4.449, 10.202, 0.453], [10.167, 8.112, 8.218], [1.08, 7.456, 1.577], [3.49, 5.03, 0.586], [10.158, 3.035, 7.687], [5.219, 9.044, 3.067], [7.205, 3.623, 7.239], [2.486, 0.818, 9.66], [9.124, 0.665, 1.502], [1.818, 0.01, 4.507], [9.077, 3.324, 3.515], [4.412, 7.497, 7.221], [7.431, 8.734, 0.945], [0.515, 2.149, 2.777], [6.926, 5.078, 4.686], [10.416, 0.005, 6.739], [5.269, 4.737, 9.145], [8.35, 9.496, 3.386], [3.38, 2.775, 2.627], [9.806, 6.478, 10.593], [7.026, 8.279, 5.668], [10.338, 9.292, 0.152], [7.938, 5.259, 1.744], [1.509, 3.023, 0.238], [3.2, 10.47, 7.204], [5.383, 6.876, 1.075], [0.034, 8.92, 3.795], [4.835, 1.943, 0.269], [7.033, 6.882, 8.202]]}}, "run_times": ["tight r²SCAN relaxation in our DFT code, 6 runs (100 atoms): 63 to 96 s each on 16 vCPUs (AMD EPYC, Intel Xeon).", "r²SCAN relaxations in our DFT code at a strain of each sign, 17 runs (100 atoms): 91 to 303 s each on 16 vCPUs (AMD EPYC, Intel Xeon)."]}